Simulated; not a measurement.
{"formula": "V4ReRu", "space_group": "P4/mmm", "property": "relaxed structure and formation energy", "method": {"name": "r²SCAN", "program": "dft", "known_error": "On alloys and other crystals with few anions or none in our tests, it missed measured formation enthalpies by 0.05 eV per atom and volumes by 1.5% on average. Its competing phases and elements may have used any of our builds. Put on one zero, their energies agreed within 0.13 meV per atom in nine of ten, but about one magnetic run in fifty ended in another state."}, "notes": ["A learned potential took the relaxation's first steps, and DFT finished it. No distortion of lower symmetry was looked for, except any that an order of spins or orbitals brings, so the crystal may be unstable against one.", "The values with spin–orbit coupling rest on a further run, with no atom moved. All the others leave it out.", "The hull is built from a list of measured and predicted phases of these elements, in the same method. Most of those were relaxed by a learned potential and then loosely by DFT, which in a few left the potential's cell as it was.", "In our tests the cohesive energies of 22 transition metals missed by 0.4 eV per atom on average, and a compound carries its elements' errors in proportion.", "The states at the Fermi level are averaged over about 0.1 eV.", "A label such as V1 counts that element's sites, in the structure's order.", "The formation energy is relative to bcc V, hcp Re and hcp Ru.", "Our list of phases has no other structure of this formula, so none was compared."], "structure": {"cell": {"a": 2.982, "c": 9.026}, "sites": [["V", "2g", 0, 0, 0.3326], ["V", "2h", 0.5, 0.5, 0.1677], ["Re", "1a", 0, 0, 0], ["Ru", "1d", 0.5, 0.5, 0.5]], "relaxed_in": "r²SCAN", "before_relaxation": {"source": "a calculated one from the Open Quantum Materials Database", "space_group": "P4/mmm", "cell": {"a": 2.986, "c": 9.023}, "sites": [["V", "2g", 0, 0, 0.3314], ["V", "2h", 0.5, 0.5, 0.1681], ["Re", "1a", 0, 0, 0], ["Ru", "1d", 0.5, 0.5, 0.5]]}}, "values": {"formation_energy_eV_per_atom": -0.392, "energy_above_hull_meV_per_atom": 0, "cohesive_energy_eV_per_atom": 5.81, "band_gap_eV": 0.0, "states_at_fermi_level_per_eV_per_atom": 0.55, "unenhanced_sommerfeld_coefficient_mJ_per_K2_per_mol_of_atoms": 1.29, "density_g_per_cm3": 10.16, "volume_Å3_per_atom": 13.38, "magnetic_order": "none", "formation_energy_with_spin_orbit_eV_per_atom": -0.385, "band_gap_with_spin_orbit_eV": 0.0, "states_at_fermi_level_with_spin_orbit_per_eV_per_atom": 0.55, "dimensions_of_bonding": 3, "is_polar": false, "nearest_neighbours_Å": {"V–V": 2.58, "V–Ru": 2.59, "V–Re": 2.6}, "neighbours": {"V1": "9 V (4 at 2.58, 4 at 2.98 and 1 at 3.02 Å), 4 Ru at 2.59 Å and 1 Re at 3.00 Å", "V2": "9 V (4 at 2.58, 4 at 2.98 and 1 at 3.03 Å), 4 Re at 2.60 Å and 1 Ru at 3.00 Å", "Re": "10 V (8 at 2.60 and 2 at 3.00 Å) and 4 Re at 2.98 Å", "Ru": "10 V (8 at 2.59 and 2 at 3.00 Å) and 4 Ru at 2.98 Å"}, "lowest_mixture_of_other_formulas": [{"formula": "V5Ru2", "space_group": "C2/m", "share_of_atoms": 0.467, "formation_energy_eV_per_atom": -0.361, "structure_is_by_analogy": true}, {"formula": "V5Re3", "space_group": "P4/mmm", "share_of_atoms": 0.4, "formation_energy_eV_per_atom": -0.415, "structure_is_from": "OQMD"}, {"formula": "V5ReRu2", "space_group": "I4/mmm", "share_of_atoms": 0.133, "formation_energy_eV_per_atom": -0.392, "structure_is_from": "Alexandria"}], "energy_above_that_mixture_meV_per_atom": -6}, "notes_on_the_results": {"notes": ["The relaxed crystal is itself among the listed phases, one from OQMD.", "No lower state came from starting with parallel or opposed spins."]}, "run_times": {"relaxation_and_ground_state": ["The learned potential PET-OMat, first guess at the structure, which DFT may not use (6 atoms): 10 s on 4 vCPUs (AMD EPYC).", "r²SCAN single point, 11 runs: from 6 s (6 atoms, 400 k-points, light settings) to 28 s (12 atoms, 200 k-points, spin-polarised, light settings) on 4 vCPUs (Intel Xeon), summing to 2.7 min.", "r²SCAN relaxation (6 atoms, 486 k-points, 6 steps): 15 s on 4 vCPUs (Intel Xeon).", "r²SCAN relaxation (6 atoms, 1,152 k-points, 4 steps): 8 s on 16 vCPUs (Intel Xeon).", "r²SCAN single point with band energies (6 atoms, 588 k-points, bands at 247 k-points): 14 s on 4 vCPUs (Intel Xeon).", "r²SCAN single point with density of states (6 atoms, 288 k-points, 2,304-point k-mesh for the density of states): 14 s on 4 vCPUs (Intel Xeon).", "r²SCAN+SOC single point with density of states (6 atoms, 288 k-points, 2,304-point k-mesh for the density of states): 12 s on 16 vCPUs (Intel Xeon).", "Together these used 20 vCPU-minutes."]}}